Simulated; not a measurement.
{"formula": "TaCoGa", "space_group": "P-6m2", "property": "electric field gradients and quadrupole couplings", "method": {"name": "r²SCAN", "program": "dft", "known_error": "In our tests on 74 crystals, none a known magnet or with a U, 83 quadrupole couplings lay typically 10% from the measured ones, but small ones can be far off, and in four salts with nearly degenerate d orbitals Fe's Mössbauer splittings were mostly 1.6 to 3 times too large."}, "notes": ["The gradients are for atoms at rest. Vzz is the tensor's principal value of largest size. A coupling is the size of eQVzz/h, for the isotope's tabulated quadrupole moment Q (Stone, IAEA, INDC(NDS)-0833, 2021).", "Spin–orbit coupling is left out, which can move the gradients at and beside Ta. In our tests it moved some heavy elements' by next to nothing, and Bi's in Bi₂Se₃ by over half.", "The gradients are those of the magnetic state, whose order, uneven filling of the orbitals or slight distortion can give a site a gradient or an asymmetry that the structure's symmetry forbids. Where it makes a site's atoms differ, the largest is given. An NQR line leaves out the hyperfine field of that order, which would split it.", "The remaining notes are on the crystal's structure and ground state.", "r²SCAN puts the magnetic metals Cr, Fe and Co too low in energy beside many of their compounds, so one that has been made can seem unstable, most of all where that element is among its competing phases.", "r²SCAN can give a metal moments that are too large, or that the real one lacks, and can choose the wrong order."], "caution": "Some of these results are doubtful; see the notes after them.", "structure": {"cell": {"a": 4.15, "c": 2.819}, "sites": [["Ta", "1a", 0, 0, 0], ["Co", "1d", "1/3", "2/3", 0.5], ["Ga", "1f", "2/3", "1/3", 0.5]], "relaxed_in": "r²SCAN", "starting_structure": "a calculated one from the Alexandria database"}, "values": {"sites": {"Ta": {"Vzz_1e21_V_per_m2": -29.3, "asymmetry": 0.0, "isotope": "181Ta", "quadrupole_coupling_size_MHz": 2246, "highest_NQR_line_MHz": 481}, "Co": {"Vzz_1e21_V_per_m2": 6.93, "asymmetry": 0.08, "isotope": "59Co", "quadrupole_coupling_size_MHz": 70.4, "highest_NQR_line_MHz": 15.1}, "Ga": {"Vzz_1e21_V_per_m2": 11.6, "asymmetry": 0.01, "Vzz_axis": "along c", "isotope": "69Ga", "quadrupole_coupling_size_MHz": 48.0, "highest_NQR_line_MHz": 24.0}}}, "ground_state": {"method": "r²SCAN", "program": "dft", "energy_above_hull_meV_per_atom": 154, "magnetic_order": "antiferromagnetic"}, "notes_on_the_results": {"notes": ["By Löwdin's projections, Ga's p orbital along the axis of Vzz holds 0.74 electrons, and the two across it 0.96 each on average. These counts move charge from anions to cations, so they compare only between sites with like neighbours, and to about 0.03 electron. In our tests such counts followed large changes of a gradient, but not always those of about 10%.", "At Ta and Co, a coarser mesh of k-points may change the gradient by up to a quarter, or by 0.04 × 10²¹ V/m² where it is small.", "The remaining notes are on the crystal's structure and ground state.", "Another structure of this formula, one from Alexandria in space group P-62m, lies 100 meV per atom below the crystal."]}, "run_times": {"this_property": ["r²SCAN single point with electric field gradients, 2 runs (6 atoms, spin-polarised): 20 s (2,304 k-points) and 47 s (4,800 k-points) on 16 vCPUs (AMD EPYC).", "r²SCAN single point (6 atoms, 3,072 k-points, spin-polarised): 40 s on 16 vCPUs (AMD EPYC).", "Together these used 29 vCPU-minutes."]}}